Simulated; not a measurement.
{"formula": "YAuO2", "space_group": "R-3m", "property": "electric field gradients and quadrupole couplings", "method": {"name": "r²SCAN", "program": "dft", "known_error": "These runs use's own PAW data, which differ from the ground state's."}, "notes": ["The gradients are for atoms at rest. Vzz is the tensor's principal value of largest size. A coupling is the size of eQVzz/h, for the isotope's tabulated quadrupole moment Q (Stone, IAEA, INDC(NDS)-0833, 2021).", "Spin–orbit coupling is left out, which can move the gradients at and beside Au. In our tests it moved some heavy elements' by next to nothing, and Bi's in Bi₂Se₃ by over half.", "The remaining notes are on the crystal's structure and ground state.", "In our tests on compounds of Rh, Ir, Pd, Pt or Au with oxygen or a halogen, the gap in r²SCAN was typically 30 to 50% narrower than HSE06's, which may itself be too wide.", "With spin–orbit coupling a gap in r²SCAN is usually too narrow, so it needn't be nearer the real one than the gap without."], "values": {"sites": {"Y": {"Vzz_1e21_V_per_m2": 13.1, "asymmetry": 0.0}, "Au": {"Vzz_1e21_V_per_m2": -36.9, "asymmetry": 0.0, "Vzz_axis": "along c (towards a neighbouring O)", "isotope": "197Au", "quadrupole_coupling_size_MHz": 489, "highest_NQR_line_MHz": 244}, "O": {"Vzz_1e21_V_per_m2": 8.54, "asymmetry": 0.0, "isotope": "17O", "quadrupole_coupling_size_MHz": 5.28, "highest_NQR_line_MHz": 1.59}}}, "structure": {"cell": {"a": 3.556, "c": 18.08}, "sites": [["Y", "3a", 0, 0, 0], ["Au", "3b", 0, 0, 0.5], ["O", "6c", 0, 0, 0.3883]], "relaxed_in": "r²SCAN", "starting_structure": "a calculated one from the Alexandria database"}, "ground_state": {"method": "r²SCAN", "program": "dft", "energy_above_hull_meV_per_atom": 60, "magnetic_order": "none"}, "notes_on_the_results": {"notes": ["By Löwdin's projections in the DFT code, Au's d orbitals hold 9.54 electrons, and dxy + dx²−y² − (dxz + dyz)/2 − dz² is +0.40, with z along the axis of Vzz. These counts move charge from anions to cations, so they compare only between sites with like neighbours, and to about 0.03 electron. A positive imbalance makes Vzz more positive, but uneven p orbitals, which aren't counted, often outweigh it.", "The gradient at Au is less sure than the known error says. Those of linear gold(I) were 11 to 38% too small, and those of square-planar gold(III) up to 1.9 mm/s off, most of all where the measured one is near zero."]}, "run_times": {"this_property": ["r²SCAN single point with electric field gradients (4 atoms, 578 k-points): 9 s on 4 vCPUs (Intel Xeon).", "r²SCAN single point (4 atoms, 578 k-points): 5 s on 4 vCPUs (AMD EPYC).", "Together these used 56 vCPU-seconds."]}}